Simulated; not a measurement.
{"formula": "SrSiO3", "space_group": "P2_1/c", "property": "point defect", "of": {"defect": "P on Si's site", "site": ["Si", "4e", 0.4505, 0.6498, 0.1183]}, "method": {"name": "HSE06 supercell at one k-point, with the atoms held where r²SCAN left them after a search in PBEsol, and corrected for its size", "program": "VASP 6.6.1, with our DFT code for the band gap and the permittivities, and pydefect 0.10.1 for the correction"}, "notes": ["Charges from +1 to −1 were calculated, in a supercell of 80 atoms whose images lie 9.6 Å apart. There, at one mean-value k-point, away from Γ, VASP relaxed twelve defect structures with PBEsol, and then, with r²SCAN, the best at each charge that the defect held. A relaxation stops, often at its first step in the second functional, once it is predicted to gain under 4 meV more in the first or 8 meV in the second, and that gain is counted. One that runs out of steps may have up to 50 meV left. The size correction (after Kumagai and Oba) uses a static permittivity of 7.5 to 10.2 by axis. Of two sites it is on the one that is lowest at a charge of +1, by 0.23 eV in PBEsol. Its other charges were started only there, and on another site its levels may differ.", "Only the nearest neighbours are listed, so longer bonds may be left out.", "The remaining notes are on the crystal's structure and ground state.", "The measured crystal that matches it was made under high pressure, and may be only metastable at normal pressure.", "A real form can lie above another if it is made at high pressure or temperature. DFT can also misrank two forms, as r²SCAN puts rutile above anatase, and hcp Co above bcc.", "The gap in r²SCAN is typically 20 to 30% too narrow, by our tests."], "caution": "Some of these results are doubtful; see the notes after them.", "values": {"host_band_gap_eV": 6.51, "stable_charges": [1, -1], "transition_levels": [{"charges": "+1/-1", "above_valence_band_eV": 4.84, "below_conduction_band_eV": 1.67}]}, "structure": {"cell": {"a": 7.476, "b": 6.079, "c": 13.487, "beta": 117}, "sites": [["Sr", "4e", 0.2151, 0.0994, 0.1256], ["Sr", "4e", 0.2565, 0.5907, 0.3404], ["Si", "4e", 0.1586, 0.0881, 0.4081], ["Si", "4e", 0.4505, 0.6498, 0.1183], ["O", "4e", 0.0122, 0.6163, 0.8529], ["O", "4e", 0.0564, 0.176, 0.8997], ["O", "4e", 0.3072, 0.0898, 0.3441], ["O", "4e", 0.318, 0.0596, 0.5422], ["O", "4e", 0.3979, 0.629, 0.5471], ["O", "4e", 0.4333, 0.6737, 0.2312]], "relaxed_in": "r²SCAN", "starting_structure": "a measured one from the Crystallography Open Database"}, "ground_state": {"method": "r²SCAN", "program": "our DFT code", "energy_above_hull_meV_per_atom": 26, "magnetic_order": "none"}, "notes_on_the_results": {"notes": ["VASP then ran HSE06 on three of the defect's structures and on the perfect cell, with the atoms held. Those are the states that were stable in r²SCAN or might become so, and the hybrid hasn't tested any other charge. The valence-band top is the perfect cell's highest level, moved by r²SCAN's step from its k-point to the true top, and the gap of 6.5 eV is HSE06's by our DFT code.", "As the Fermi level rises through the gap, the defect's charge goes from +1 to −1. (+1/−1) lies 4.84 eV above the valence-band top and 1.67 eV below the conduction-band bottom. It takes more than one electron at once (negative U), and there the charge 0 lies 0.98 eV higher.", "Counting from the valence-band top, the study from r²SCAN's energies, in the same gap, has (+1/−1) at 4.76 eV.", "At a charge of +1, it has 4 O at 1.50 to 1.60 Å, where Si had 4 O at 1.59 to 1.68 Å. At a charge of −1, it has 3 O at 1.59 to 1.70 Å, where Si had 4 O at 1.59 to 1.68 Å (of which 1 O is now 2.63 Å away), and lies 0.4 Å off the site, and 2 O atoms have moved 0.9 Å off their sites.", "HSE06 often makes so wide a gap too narrow, by a few tenths of an eV or, in the widest, by over 2 eV, so levels may lie further from one edge or both than is given, and one just inside the true gap may be missed.", "The remaining notes are on the crystal's structure and ground state.", "The crystal lies 26 meV per atom above another structure of this formula, a measured one (COD 2006166) in space group C2/c."], "on_the_method": {"known_error": "Twenty donors' levels were 0.13 eV from measured ones on average, but the eight deeper than 0.1 eV were 0.3 off and the worst 1.2."}}, "run_times": {"this_property": ["Our DFT code, r²SCAN single point (40 atoms, 18 k-points): 12 s on 4 vCPUs (AMD EPYC 9R45).", "Our DFT code, HSE06 single point with band energies (40 atoms, 12 k-points, bands at 1 k-point): 93 s on 16 vCPUs (Intel Xeon).", "Our DFT code, r²SCAN single point with band energies (40 atoms, 36 k-points, bands at 4 k-points): 27 s on 4 vCPUs (Intel Xeon 6975P-C).", "Our DFT code, r²SCAN DFPT Γ-point phonons, permittivity and Born charges with their ground state (40 atoms, 18 k-points, further k-points of its own for the field's response): 2.2 min on 16 vCPUs (AMD EPYC).", "pydefect, finite-size charge corrections, 13 runs: 2 to 4 s each on 4 vCPUs, summing to 35 s.", "Its runs, timed or not, include those on the perfect crystal, and the semilocal search for the defect's structures."]}}